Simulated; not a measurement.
{"formula": "NiMnO2(OH)", "space_group": "Cmc2_1", "property": "refractive index and optical absorption", "method": {"name": "r²SCAN+U by independent particles, moved to HSE06's gap, without excitons, local fields, phonons or spin–orbit coupling", "program": "dft", "known_error": "We have no test on magnets, and in our tests on 54 other crystals with direct gaps over 1.2 eV, it missed the refractive index measured below the gap by 3% on average."}, "notes": ["In a magnet one shift for all transitions is crude, and those within an ion's own shell, which colour many such crystals, are missing. Its magnetic order, with its orbitals, has less symmetry than the given structure, and so adds to any difference between polarisations. Domains, or warmth, would average that part out.", "The onsets share the error of HSE06's gap. In our tests on 44 magnetic insulators of 3d metals, HSE06 missed the measured gap, mostly an edge of absorption, by 0.7 eV on average, and was usually too wide.", "The remaining notes are on the crystal's structure and ground state.", "In our tests on oxides, the gap in r²SCAN with a U missed measured ones by 0.5 eV on average, and was about as often too wide as too narrow.", "r²SCAN+U can choose the wrong magnetic order, or give one to a crystal that really has none."], "caution": "Some of these results are doubtful; see the notes after them.", "structure": {"cell": {"a": 2.866, "b": 14.623, "c": 5.281}, "sites": [["Ni", "4a", 0, 0.0015, 0], ["Mn", "4a", 0, 0.3058, 0.2631], ["O", "4a", 0, 0.1059, 0.7443], ["O", "4a", 0, 0.2735, 0.8611], ["O", "4a", 0, 0.4481, 0.7519], ["H", "4a", 0, 0.38, 0.7771]], "relaxed_in": "r²SCAN+U (U = 2.4 eV on Ni and 1.7 eV on Mn)", "starting_structure": "a calculated one from the Materials Cloud three-dimensional crystals database, as copied in the data set Massive Atomic Diversity"}, "values": {"refractive_index_at_long_wavelengths": 2.04, "electronic_permittivity": 4.16, "refractive_index_at_589_nm": 2.1, "refractive_index_at_589_nm_by_polarisation": {"along a": 2.21, "along b": 2.13, "along c": 1.95}, "birefringence_at_long_wavelengths": 0.226, "birefringence_at_589_nm": 0.259, "abbe_number": 24, "onset_of_direct_absorption_at_1_per_μm_eV": 3.78, "onset_above_band_gap_eV": 0.15, "onset_of_direct_absorption_at_10_per_μm_eV": 4.34, "direct_absorption_at_589_nm_per_μm": 0, "efficiency_of_an_ideal_solar_cell_0.5_μm_thick_by_direct_absorption_percent": 0.3}, "ground_state": {"method": "r²SCAN+U", "program": "dft", "energy_above_hull_meV_per_atom": 0, "magnetic_order": "antiferromagnetic"}, "notes_on_the_results": {"notes": ["Every transition is moved up by 1.44 eV, which makes the least direct gap 3.76 eV, as in HSE06. The band gap in HSE06 is 3.63 eV, and without phonons nothing is absorbed between the two.", "The transition across r²SCAN+U's least direct gap is weak: its Kane energy 2|p|²/m is 0.07 eV, as a mean over polarisations (0.09 along a, 0.03 along b and 0.10 along c). That is summed over the 2 transitions within about 0.03 eV of the lowest. No transition at that point up to 3.0 eV higher has a mean Kane energy of 1 eV.", "Some polarisation reaches 1 per μm at 3.76 eV, and at 3.98 eV all of them do, a spread of 0.21 eV. By axis, it is first reached at 3.77 eV along a, 3.81 eV along b and 3.76 eV along c.", "Up to 11 eV, the mean ε₂, smoothed, has a peak of 5.2 at 6.3 eV.", "The order of its spins splits polarisations that the given structure makes alike, so the spread of the onsets is unsure, and the birefringence may owe something to that order.", "The remaining notes are on the crystal's structure and ground state.", "In its magnetic order, a distortion shifts atoms by up to 0.01 Å, which is averaged out in the structure that is given."]}, "run_times": {"this_property": ["HSE06 single point with band energies (24 atoms, 36 k-points, bands at 8 k-points, spin-polarised): 82 s on 16 vCPUs (AMD EPYC).", "r²SCAN+U single point with independent-particle optics, 2 runs (24 atoms, 180 k-points, spin-polarised): 2.6 min (1 k-point for the optics, 72 empty bands) and 31 min (96 empty bands) on 16 vCPUs (AMD EPYC).", "Together these used 9.2 vCPU-hours."]}}